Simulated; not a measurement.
{"formula": "CsTlCu2I4", "space_group": "I222", "property": "orbital make-up of the electronic states", "method": {"name": "r²SCAN+rVV10, with Löwdin's projections of the states", "program": "our DFT code", "known_error": "In our tests on 61 crystals, our DFT code and VASP agreed within 0.05 eV on a centre and 1 point on a share nine times in ten, but another choice of orbitals often changes a share by 10 to 60% of itself, and typically moves a centre by 0.1 eV, or by 0.3 for an early metal's d and 0.7 for a metal's p."}, "notes": ["Our DFT code projects the states on free atoms' orbitals, made orthogonal by Löwdin's method, and our own script averages over energy, so counts and shares are approximate.", "A shell's centre is the mean energy of the middle 80% of its filled states, over all its element's atoms, and its marks are the means around their 10% and 90% points. Its count includes its share of the bonds, so a formally empty shell has one too.", "Energies are from the valence-band top, and states are counted down to −12 eV, or −17 for Cs 5p, Tl 6s, Tl 6p and I 5p. A shell may have gaps between its marks, so its centre is a mean and needn't be a level. Weight in a distant band can pull a mark far out, and the centre too.", "The shares of the highest filled and the lowest empty state are means over any states that are degenerate with them. Those within 0.3 eV can differ, since a flatter band nearby can outweigh that state.", "The empty d shell of Cs isn't projected on, so the other atoms' shares take in part of that weight.", "These states are calculated without spin–orbit coupling, which would split Cs 5p, I 5p and Tl 6p.", "The remaining notes are on the crystal's structure and ground state.", "r²SCAN binds monovalent Cu in halides too weakly against divalent Cu and the metal, by 0.3 to 0.5 eV for each Cu atom in our tests against measurement. So it makes the real CuCl, CuBr and CuI unstable, and halides with less Cu too stable.", "r²SCAN+rVV10 puts Cu's and Ag's filled d levels too high, so such a compound's gap is typically 1 to 2 eV too narrow, and can close.", "With spin–orbit coupling a gap in r²SCAN+rVV10 is usually too narrow, so it needn't be nearer the real one than the gap without."], "caution": "Some of these results are doubtful; see the notes after them.", "structure": {"cell": {"a": 8.341, "b": 8.48, "c": 8.818}, "sites": [["Cs", "2a", 0, 0, 0], ["Tl", "2d", 0, 0.5, 0], ["Cu", "4h", 0.5, 0.3508, 0], ["I", "8k", 0.2044, 0.2129, 0.3135]], "relaxed_in": "r²SCAN+rVV10", "starting_structure": "a calculated one from the Alexandria database"}, "values": {"filled_shells": {"Cs 5p": {"electrons_per_atom": 6.0, "centre_eV": -7.83, "lower_mark_eV": -7.9, "upper_mark_eV": -7.6}, "Tl 6s": {"electrons_per_atom": 2.0, "centre_eV": -4.65, "lower_mark_eV": -5.3, "upper_mark_eV": -1.3}, "Tl 6p": {"electrons_per_atom": 0.9, "centre_eV": null, "lower_mark_eV": null, "upper_mark_eV": -0.9}, "Cu 3d": {"electrons_per_atom": 9.8, "centre_eV": -1.07, "lower_mark_eV": -2.4, "upper_mark_eV": -0.3}, "I 5p": {"electrons_per_atom": 5.4, "centre_eV": -2.09, "lower_mark_eV": -3.7, "upper_mark_eV": -0.5}}, "shares_within_0.3_eV_of_the_valence_band_top_percent": {"Cu 3d": 60, "I 5p": 34, "Tl 6s": 1, "the rest": 4}, "shares_within_0.3_eV_of_the_conduction_band_bottom_percent": {"Tl 6p": 24, "I 5p": 20, "Cu 3d": 5, "the rest": 51}, "shares_of_the_highest_filled_state_percent": {"Cu 3d": 63, "I 5p": 27, "the rest": 10}, "shares_of_the_lowest_empty_state_percent": {"I 5p": 23, "Tl 6p": 13, "Cu 3d": 7, "the rest": 57}}, "ground_state": {"method": "r²SCAN+rVV10", "program": "our DFT code", "energy_above_hull_meV_per_atom": 100, "magnetic_order": "none"}, "notes_on_the_results": {"notes": ["Part of Tl 6p lies far down, among the s bands, which pull its lower mark down to −12.3 eV, and can pull its centre too, which comes out at −3.64 eV, so neither is given as a value.", "The highest energy at which Cs 5p holds most of the states is −7.70 eV, and the next band begins 2.15 eV above that.", "The rest of the states lies in shells that aren't named, such as most elements' outer s, or in no orbital, as between the atoms. At the conduction-band bottom it is so large that the named shells are a poor description. Most metals' empty p shells aren't projected on, so their neighbours' counts and shares take in part of that weight."]}, "run_times": {"this_property": ["Our DFT code, r²SCAN+rVV10 single point with density of states (8 atoms, 5×5×5 k-mesh, 10×10×10 k-mesh for the density of states): 71 s on 16 vCPUs (Intel Xeon)."]}}